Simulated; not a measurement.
{"step": "Sc(Me-amd)Cp2* → Sc(cyclo[CCHCHCHCH])(Me-amd)(Cp)* + H*", "covered_by": "Sc*, 21 in the cell, or 10.3 a nm²", "abbreviations": {"Me-amd": "N,N'-dimethylacetamidinate, C4H9N2", "Cp": "cyclopentadienyl, C5H5"}, "face": "Al₃Sc(111)", "about": "Part of a network of reactions for the thermal atomic layer deposition of Al3Sc on itself. The slab was cut from the crystal at rev-vdW-DF2's lattice (a = 4.094 Å), and is 7.3 Å thick, with its lowest 50% of atoms held and Al and Sc outermost. In rev-vdW-DF2 it had the lowest surface energy of 9 endings of 5 low-index faces that aren't polar, each in its smallest cell, at chemical potentials midway between those of the film's equilibria with its two neighbouring solids. In rev-vdW-DF2's tests of this slab with Cl, CO and an adatom, a finer k-mesh than the energies' moved an energy of adsorption by up to 0.03 eV (2.3%), a wider cell (where the site was the same) by 0.04 eV (2.8%), and more held layers by 0.11 eV (7.6%), where the percentages are of those energies' mean size.", "method": "Plane-wave PAW DFT in our DFT code. rev-vdW-DF2 made the structures and vibrations, from starts that learned potentials proposed, and r²SCAN+rVV10, optB88-vdW and RPBE are single points on those structures. optB88-vdW is close kin to rev-vdW-DF2, so their agreement shows little. RPBE has no dispersion, so it binds large fragments too weakly, to the slab and to each other. A star marks what is adsorbed. Energies are electronic, with no zero-point energy unless they say so. PET-MAD ran with D3 dispersion. The slab is Al84Sc28, with its lowest 56 atoms held, in a cell of 2.03 nm² by 30 Å, with a dipole correction. Its k-mesh is 2×2 shifted for structures and 2×2 shifted for energies, which are extrapolated from a Gaussian smearing of 0.2 eV. Each energy had a search for lower electronic states. rev-vdW-DF2's also tested for a magnet, and the other methods have spin only where it found one. But r²SCAN+rVV10, which favours magnets, was tried with spin on this layer in any case. In a bond or a structure the slab's atoms are marked (s) and the layer's (l), and z is from the slab's highest atom under the layer alone. Atoms count as bonded within 1.22 times the sum of their covalent radii plus 0.1 Å, and hollows of different stacking aren't told apart. Wavenumbers are with the slab held still, so by the reduced mass the stretch of a bond to one of its atoms is too low, by up to about half where that atom is much the lighter. The layer is held still too, so the stretch of a heavy atom's bond to one of its light atoms can be several times too low. The layer serves as the surface. Its atoms stay near their places in the lowest arrangement found in which all touch the slab, and none of the slab's moves by over about 1.8 Å. Each energy is taken against that layer alone. Whatever the equation names is added to the whole layer. Whether such a layer would form, or last at a process's temperature, isn't tested here. Each reactant and product is at its lowest found, in a cell of its own with the whole layer.", "the_layer_alone_in_rev-vdW-DF2": {"copies_by_their_bonds": {"Sc to 3 Al": 14, "Sc to 1 Sc": 7}, "contacts_of_bonding_length_between_copies": {"Sc–Sc": 63}}, "search": "The learned potential PET-MAD began 18 scans and 40 guesses with the bonds half made, and refined the lowest. Another search began from a low pose of Sc(Me-amd)Cp2* that DFT had relaxed. DFT tried only the lowest few paths, and a lower one may exist. Moves between sites are taken to be faster than the step.", "known_errors": ["Against 15 barriers of small molecules on Ru, Rh, Ir and NiAl, derived from measurements (three are those of functionals that match molecular beams, one of them RPBE), the mean absolute error was 0.41 eV (46% of the mean size) in rev-vdW-DF2, 0.50 (55%) in r²SCAN+rVV10, 0.35 (39%) in optB88-vdW and 0.16 (18%) in RPBE. On average rev-vdW-DF2 put the 7 from the gas 0.56 eV (77%) too low, the 5 splittings on the surface 0.29 eV (31%) too low and the 3 recombinations 0.28 eV (22%) too high. In rev-vdW-DF2, 29 differences between them of over 0.2 eV (0.87 on average) were 58% off, and 86% had the right sign. So rev-vdW-DF2 missed our pass mark (0.2 eV and 25%, with differences under 50% off and 85% right in sign). RPBE met it. Trends between faces are barely tested. No measured case had a halogen, a precursor or a large ligand, or was on Mo or a silicide.", "In all 26 whole reactions that were checked against tabulated enthalpies (of metal halides, carbonyls and RuO₄), all four methods put the way from the gaseous precursor to the film too far uphill, by a mean 1.6 to 1.9 eV a molecule (47% to 57% of the mean size). Their spread doesn't show this error, and how it's shared among the steps is unknown.", "That check is of clean faces. Among spectators only two values were checked, water's binding among O on Ru and CO's barrier to burning among O on Rh (with 0.44 of a layer, against the measured 0.5), and the mean absolute error was 0.18 eV (20% of the mean size) in rev-vdW-DF2, 0.33 (37%) in r²SCAN+rVV10, 0.18 (21%) in optB88-vdW and 0.27 (30%) in RPBE. These are too few for a pass.", "A lower arrangement may exist. A fragment that is no step's reactant has seldom had such a start.", "Of 161 random states and tops on covered faces, a search twice as long from another seed found one lower by over 0.1 eV for 29 (18%), by 1.12 eV at most, and only a higher one for 25. It found one for 1 of the 2 that had none.", "In 14 random cases with no spin in the narrower cells, VASP's r²SCAN+rVV10 gave the saddles' heights over their two ends within 0.008 eV of this program's on average (1.0% of their mean size), and 0.04 eV at worst."], "outcome": "The top is a saddle that was converged on DFT's forces, with a negative curvature along its mode. DFT relaxations from its two sides gave the structures before and after it. Those could stop at 0.05 eV/Å, so either may be a shelf and no true minimum.", "top_above_the_reactants_eV": {"covered": {"rev-vdW-DF2": 0.04, "r²SCAN+rVV10": 0.02, "optB88-vdW": 0.03, "RPBE": 0.03, "range": "0.02 eV, of values near zero (0.02 eV without RPBE)"}}, "top_above_the_free_molecule_eV": {"covered": {"rev-vdW-DF2": -4.15, "r²SCAN+rVV10": -4.15, "optB88-vdW": -4.23, "RPBE": -1.26, "range": "2.97 eV, 86% of their mean size (0.08 eV without RPBE)", "signs": "agree"}}, "rates": {"about": "By transition-state theory, at kT/h over the highest in free energy of the top and the two sides, with no tunnelling, diffusion or count of equivalent paths. Where two fragments meet, a constant is per site, and is to be multiplied by both coverages. The adsorbate's atoms vibrate harmonically on a rigid slab, with imaginary modes and those under 50 cm⁻¹ raised to that, which understates the entropy of what is loosely bound. They leave out the layer's own vibrations and the entropy of its arrangements. The products apart have no energy here, so no rise to them is counted.", "°C": [200, 300, 400], "forward": "In every method its free energy only falls, so it's at the theory's ceiling of kT/h, about 1e13 per s.", "from_the_gas": {"about": "Of an ideal gas that is trapped at every collision, and then either leaves or takes this step, on 15 sites a nm².", "collisions_per_site_and_s_at_10_Pa": [5000.0, 4500.0, 4200.0], "log10_chance_per_collision": {"rev-vdW-DF2": [0.0, 0.0, 0.0], "r²SCAN+rVV10": [0.0, 0.0, 0.0], "optB88-vdW": [0.0, 0.0, 0.0], "RPBE": [0.0, 0.0, 0.0], "range": [0.0, 0.0, 0.0], "range_without_RPBE": [0.0, 0.0, 0.0]}}}, "in_rev-vdW-DF2": {"apart": {"Sc(Me-amd)Cp2*": "Sc to 4 Sc; N to 1 Sc (×2); C to 3 Sc (×2); C to 1 Sc (×4); H to 1 Sc (×3); C to 2 Sc (×2)"}, "along_the_path": {"before": {"eV_against_the_top_on_the_structures_mesh": -0.01, "parting_C31–H32_Å": 1.25, "bonded": "Sc to 4 Sc; N to 1 Sc (×2); C to 3 Sc (×2); C to 1 Sc (×4); H to 1 Sc (×3); C to 2 Sc (×2)"}, "top": {"eV_against_the_top_on_the_structures_mesh": 0.0, "parting_C31–H32_Å": 1.38, "bonded": "Sc to 4 Sc; N to 1 Sc (×2); C to 3 Sc (×2); C to 1 Sc (×4); H to 1 Sc (×3); C to 2 Sc (×2)"}, "after": {"eV_against_the_top_on_the_structures_mesh": -0.92, "parting_C31–H32_Å": 3.0, "bonded": "Sc to 4 Sc; C to 1 Sc (×5); N to 1 Sc (×2); C to 3 Sc; C to 2 Sc (×2); H to 1 Sc (×2); C to 4 Sc"}}, "at_the_top": {"bonds_to_the_slab_Å": {"Sc1–Sc(l)": [3.4, 3.41, 3.56, 3.67], "N6–Sc(l)": [2.09], "C7–Sc(l)": [2.48, 2.55, 2.66], "C8–Sc(l)": [2.54], "H10–Sc(l)": [2.26], "N12–Sc(l)": [2.17], "C13–Sc(l)": [2.73], "C27–Sc(l)": [2.45], "C29–Sc(l)": [2.37, 2.56], "H30–Sc(l)": [2.18], "C31–Sc(l)": [2.37, 2.49, 2.51], "H32–Sc(l)": [1.99], "C33–Sc(l)": [2.37, 2.57], "C35–Sc(l)": [2.47]}, "own_bonds_Å": {"Sc1–N6": 2.28, "C2–N6": 1.47, "Sc1–C7": 2.79, "N6–C7": 1.48, "C7–C8": 1.51, "Sc1–N12": 2.16, "C7–N12": 1.47, "N12–C13": 1.42, "C13–H16": 1.18, "Sc1–C17": 2.49, "Sc1–C19": 2.48, "C17–C19": 1.42, "Sc1–C21": 2.49, "C19–C21": 1.42, "Sc1–C23": 2.5, "C21–C23": 1.42, "Sc1–C25": 2.49, "C17–C25": 1.42, "C23–C25": 1.42, "Sc1–C29": 2.62, "C27–C29": 1.45, "C29–C31": 1.5, "Sc1–H32": 2.1, "C31–H32": 1.38, "C31–C33": 1.5, "C27–C35": 1.4, "C33–C35": 1.44}, "bader_charge_e": "not given, as its basins were doubtful", "work_function_eV": {"the_layer_alone": 3.72, "with_it": 3.41}, "wavenumbers_cm-1": "532i 43 51 69 84 105 114 119 121 129 150 176 181 200 227 234 248 260 266 281 289 297 312 320 335 365 387 405 406 452 517 543 573 605 606 611 690 697 709 742 763 768 771 775 795 804 815 831 833 869 870 925 946 991 1002 1005 1007 1010 1041 1044 1049 1052 1056 1057 1064 1079 1095 1111 1126 1130 1171 1242 1246 1305 1318 1323 1328 1351 1359 1363 1379 1391 1404 1410 1420 1422 1427 1429 1442 1476 2104 2625 2642 2794 2815 2855 2867 2916 2925 2967 2992 3110 3120 3123 3125 3135 3142 3151"}}, "notes": ["Sc(Me-amd)Cp2* is bound differently on the clean face (C to 1 Sc (×5)), so the two faces' values are of unlike states.", "Sc(Me-amd)Cp2* is taken as it lands from the gas, with no full bond from its Sc to the slab. A form with one may be much lower, and may be the one in which it lands on another face."], "doubts": ["Some of these results are doubtful; see the notes after them."], "notes_on_the_results": {"doubts": ["Sc(Me-amd)Cp2* has a moment in r²SCAN+rVV10 that differs from rev-vdW-DF2's by over 2 μB, so that energy may include the slab's own magnetism.", "Sc(Me-amd)Cp2* had the program's warning on its electronic state: lower energy magnetic state.", "Sc(Me-amd)Cp2* has a ring that lies on the surface, and holds its Sc by only one carbon, so it's well on the way to splitting.", "In rev-vdW-DF2 2 of 5 starts of Sc(Me-amd)Cp2* didn't stay as they were. The lowest of those became ScH(cyclo[CCHCHCHCH])(Me-amd)(Cp)*, 1.56 eV below the given state, which may be short-lived.", "On PET-MAD 38 of 112 starts of Sc(Me-amd)Cp2* broke up, so it may split as it lands. Its state is only the lowest that stayed whole.", "The top has a moment in r²SCAN+rVV10 that differs from rev-vdW-DF2's by over 2 μB, so that energy may include the slab's own magnetism.", "The layer alone has a moment in r²SCAN+rVV10 that differs from rev-vdW-DF2's by over 2 μB, so that energy may include the slab's own magnetism."]}, "run_times": ["a search for a fragment's layers with the learned potential PET-MAD (147 atoms): 5,693 s on 16 vCPUs (Intel Xeon).", "anneals by molecular dynamics, and relaxations with a learned potential, and not DFT (133 atoms): 142 s on one shared H100.", "relaxations with a learned potential, and not DFT (133 atoms): 1 s on one shared H100.", "rev-vdW-DF2 relaxation of a slab in our DFT code, 5 runs (133 atoms): 163 to 1,219 s each on 16 vCPUs (AMD EPYC, Intel Xeon).", "rev-vdW-DF2 single point on a slab in our DFT code, with a search for lower electronic states, 4 runs (133 to 169 atoms): 47 to 1,038 s each on 16 vCPUs (AMD EPYC, Intel Xeon).", "a search for a fragment's poses with the learned potential PET-MAD (169 atoms): 4,027 s on 16 vCPUs (Intel Xeon).", "a search for a step's saddles with the learned potential PET-MAD, 2 runs (169 atoms): 1,822 to 2,672 s each on 16 vCPUs (AMD EPYC, Intel Xeon).", "rev-vdW-DF2 search for a saddle and its ends in our DFT code, with the learned potential PET-MAD choosing the steps, 2 runs (169 atoms): 3,713 to 8,212 s each on 16 vCPUs (AMD EPYC, Intel Xeon).", "r²SCAN+rVV10 single point on a slab in our DFT code, with a search for lower electronic states, 4 runs (133 to 169 atoms): 232 to 3,777 s each on 16 vCPUs (AMD EPYC, Intel Xeon).", "optB88-vdW single point on a slab in our DFT code, with a search for lower electronic states, 2 runs (133 to 169 atoms): 69 to 81 s each on 16 vCPUs (AMD EPYC).", "RPBE single point on a slab in our DFT code, with a search for lower electronic states, 2 runs (133 to 169 atoms): 57 to 69 s each on 16 vCPUs (AMD EPYC).", "rev-vdW-DF2 force constants of an adsorbate by finite differences in our DFT code, 6 runs (169 atoms): 2,072 to 3,965 s each on 16 vCPUs (AMD EPYC, Intel Xeon)."]}